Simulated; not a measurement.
{"step": "CH2CHCH* + O* → CH2CHC* + OH*", "face": "Rh(111)", "about": "Part of a network of reactions for the thermal atomic layer deposition of Rh on itself. The slab was cut from the crystal at rev-vdW-DF2's lattice (a = 3.811 Å), and is 6.6 Å thick, with its lowest 50% of atoms held. In rev-vdW-DF2's tests of this slab with Cl, CO and an adatom, a finer k-mesh than the energies' moved an energy of adsorption by up to 0.01 eV (0.6%), a wider cell (where the site was the same) by 0.04 eV (2.1%), and more held layers by 0.06 eV (3.0%), where the percentages are of those energies' mean size. The clean slab has no moment in rev-vdW-DF2, but r²SCAN+rVV10 has a magnetic state that is 3 meV an atom lower, which isn't used.", "method": "Plane-wave PAW DFT in our DFT code. rev-vdW-DF2 made the structures and vibrations, from starts that learned potentials proposed, and r²SCAN+rVV10, optB88-vdW and RPBE are single points on those structures. optB88-vdW is close kin to rev-vdW-DF2, so their agreement shows little, and RPBE has no dispersion, so it binds large fragments too weakly. A star marks what is adsorbed. Each fragment is alone in its cell on a clean face, where a film that grows is crowded and rough. Energies are electronic, with no zero-point energy unless they say so. The slab is Rh64, with its lowest 32 atoms held, in a cell of 1.01 nm² by 22.5 Å, with a dipole correction. Its k-mesh is 2×2 shifted for structures and 3×3 shifted for energies, which are extrapolated from a Gaussian smearing of 0.2 eV. Each energy had a search for lower electronic states. rev-vdW-DF2's also tested for a magnet, and the other methods have spin only where it found one. Wavenumbers are with the slab held still, so by the reduced mass the stretch of a bond to one of its atoms is too low, by up to about half where that atom is much the lighter. Reactants and products are each at their lowest found, and apart, from runs that aren't among those timed here. Atoms count as bonded within 1.22 times the sum of their covalent radii plus 0.1 Å, and hollows of different stacking aren't told apart.", "search": "The learned potential PET-MAD began 18 scans and 40 guesses with the bonds half made, and refined the lowest, which it also tried at 24 other places. Another learned potential climbed from 32 copies of the lowest tops. DFT tried 4 of the lowest paths, and a lower one may exist. Moves between sites and conformers are taken to be faster than the step. One calculator jumped between all these structures, which is the likely cause of any warning on its trajectory's energy.", "known_errors": ["Against 15 barriers of small molecules on Ru, Rh, Ir and NiAl, derived from measurements (three are those of functionals that match molecular beams, one of them RPBE), the mean absolute error was 0.41 eV (46% of the mean size) in rev-vdW-DF2, 0.50 (55%) in r²SCAN+rVV10, 0.35 (39%) in optB88-vdW and 0.16 (18%) in RPBE. On average rev-vdW-DF2 put the 7 from the gas 0.56 eV (77%) too low, the 5 splittings on the surface 0.29 eV (31%) too low and the 3 recombinations 0.28 eV (22%) too high. In rev-vdW-DF2, 29 differences between them of over 0.2 eV (0.87 on average) were 58% off, and 86% had the right sign. So rev-vdW-DF2 missed our pass mark (0.2 eV and 25%, with differences under 50% off and 85% right in sign). RPBE met it. Trends between faces are barely tested. No measured case had a halogen, a precursor or a large ligand, or was on Mo or a silicide.", "A random 162 steps were searched again on PET-MAD alone, about three times as hard and from another seed. In rev-vdW-DF2 its top was over 0.1 eV lower (about 14% of a typical barrier) in 24, and that much higher in 11. Only 10 of the lower ones were converged saddles that lead to the products, and those were at most 0.5 eV lower.", "As a test of the program alone, VASP made r²SCAN+rVV10 single points on the same structures for 1099 steps of smaller fragments without spin. Its barriers differed from our DFT code's by a mean 0.004 eV (0.6% of their mean size), and by at most 0.03."], "outcome": "The top is a saddle that was converged on DFT's forces, with a negative curvature along its mode. DFT relaxations from its two sides gave the structures before and after it. Those could stop at 0.05 eV/Å, so either may be a shelf and no true minimum.", "top_above_the_reactants_eV": {"rev-vdW-DF2": 1.26, "r²SCAN+rVV10": 1.33, "optB88-vdW": 1.33, "RPBE": 1.32, "range": "0.07 eV, 5% of their mean size (0.07 eV without RPBE)"}, "reaction_energy_eV": {"rev-vdW-DF2": 0.07, "r²SCAN+rVV10": 0.0, "optB88-vdW": 0.11, "RPBE": 0.13, "range": "0.13 eV, of values near zero (0.11 eV without RPBE)", "signs": "too near zero to tell"}, "rates": {"about": "By transition-state theory, at kT/h over the highest in free energy of the top and the two sides, with no tunnelling, diffusion or count of equivalent paths. Where two fragments meet, a constant is per site, and is to be multiplied by both coverages. The adsorbate's atoms vibrate harmonically on a rigid slab, with imaginary modes and those under 50 cm⁻¹ raised to that, which understates the entropy of what is loosely bound.", "°C": [200, 300, 400], "forward": {"rev-vdW-DF2_zero_point_change_to_the_top_eV": -0.17, "rev-vdW-DF2_prefactor_over_the_top_at_300_°C_per_s": "7.8e+12", "log10_rate_constant_per_s": {"rev-vdW-DF2": [1.2, 3.3, 4.8], "r²SCAN+rVV10": [0.4, 2.6, 4.2], "optB88-vdW": [0.5, 2.7, 4.3], "RPBE": [0.5, 2.7, 4.3], "range": [0.8, 0.7, 0.6], "range_without_RPBE": [0.8, 0.7, 0.6]}}, "backward": {"rev-vdW-DF2_zero_point_change_to_the_top_eV": -0.15, "rev-vdW-DF2_prefactor_over_the_top_at_300_°C_per_s": "5.8e+12", "log10_rate_constant_per_s": {"rev-vdW-DF2": [1.6, 3.6, 5.0], "r²SCAN+rVV10": [0.2, 2.4, 3.9], "optB88-vdW": [1.3, 3.3, 4.7], "RPBE": [1.6, 3.6, 5.0], "range": [1.4, 1.2, 1.1], "range_without_RPBE": [1.4, 1.2, 1.1]}}}, "in_rev-vdW-DF2": {"apart": {"CH2CHCH*": "C to 2 Rh; C to 1 Rh (×2)", "O*": "O to 3 Rh", "CH2CHC*": "C to 3 Rh; C to 1 Rh (×2)", "OH*": "O to 3 Rh"}, "along_the_path": {"before": {"eV_against_the_top_on_the_structures_mesh": -1.17, "parting_C1–H2_Å": 1.1, "forming_H2–O8_Å": 2.42, "bonded": "C to 2 Rh; C to 1 Rh (×2); O to 3 Rh"}, "top": {"eV_against_the_top_on_the_structures_mesh": 0.0, "parting_C1–H2_Å": 1.42, "forming_H2–O8_Å": 1.28, "bonded": "C to 3 Rh; C to 1 Rh (×2); O to 3 Rh"}, "after": {"eV_against_the_top_on_the_structures_mesh": -1.06, "parting_C1–H2_Å": 2.88, "forming_H2–O8_Å": 0.98, "bonded": "C to 3 Rh; C to 1 Rh (×2); O to 2 Rh"}}, "at_the_top": {"bonds_to_the_slab_Å": {"C1–Rh(s)": [1.97, 2.16, 2.19], "C3–Rh(s)": [2.17], "C5–Rh(s)": [2.13], "O8–Rh(s)": [2.02, 2.15, 2.24]}, "own_bonds_Å": {"C1–C3": 1.43, "C3–H4": 1.1, "C3–C5": 1.48, "C5–H6": 1.1, "C5–H7": 1.1}, "bader_charge_e": -0.91, "bader_charges_e": {"C1": -0.44, "H2": 0.41, "C3": -0.06, "H4": 0.06, "C5": -0.1, "H6": 0.05, "H7": 0.03, "O8": -0.85}, "work_function_eV": {"clean": 5.43, "with_it": 5.07}, "d_band_centre_of_the_bonded_atoms_when_clean_eV": -1.77, "largest_move_of_a_slab_atom_Å": 0.16, "wavenumbers_cm-1": "1700i 142 193 264 280 320 375 428 447 485 547 613 783 866 953 960 1059 1131 1260 1329 1379 2939 2998 3030", "structure_Å": "C1 0.00 0.00 1.43; H2 1.36 0.02 1.84; C3 -1.23 0.29 2.11; H4 -1.31 1.15 2.78; C5 -2.25 -0.78 2.17; H6 -1.87 -1.75 2.52; H7 -3.17 -0.48 2.70; O8 2.60 0.04 1.48; Rh(s) 0.02 -1.39 0.05; Rh(s) -1.39 1.01 0.07; Rh(s) 1.32 1.06 0.09; Rh(s) -2.71 -1.33 0.16; Rh(s) 2.74 -1.39 0.06; Rh(s) 4.04 0.99 0.06"}}, "run_times": ["a search for a fragment's poses with the learned potential PET-MAD (71 atoms): 158 s on 16 vCPUs (AMD EPYC).", "a search for a step's saddles with the learned potential PET-MAD (72 atoms): 1,411 s on 16 vCPUs (AMD EPYC).", "rev-vdW-DF2 search for a saddle and its ends in our DFT code, with the learned potential PET-MAD choosing the steps, 2 runs (72 atoms): 374 to 881 s each on 16 vCPUs (AMD EPYC, Intel Xeon).", "rev-vdW-DF2 relaxation of a slab in our DFT code (64 atoms): 27 s on 16 vCPUs (AMD EPYC).", "rev-vdW-DF2 single point on a slab in our DFT code, with a search for lower electronic states, 3 runs (64 to 72 atoms): 21 to 324 s each on 16 vCPUs (AMD EPYC).", "r²SCAN+rVV10 single point on a slab in our DFT code, with a search for lower electronic states, 2 runs (64 to 72 atoms): 103 to 209 s each on 16 vCPUs (AMD EPYC).", "optB88-vdW single point on a slab in our DFT code, with a search for lower electronic states, 2 runs (64 to 72 atoms): 43 to 67 s each on 16 vCPUs (AMD EPYC).", "RPBE single point on a slab in our DFT code, with a search for lower electronic states, 2 runs (64 to 72 atoms): 26 to 48 s each on 16 vCPUs (AMD EPYC).", "searches for saddles and their ends with a learned potential, and not DFT (72 atoms): 16 s on one shared H100.", "rev-vdW-DF2 force constants of an adsorbate by finite differences in our DFT code, 2 runs (72 atoms): 341 to 378 s each on 16 vCPUs (AMD EPYC)."]}